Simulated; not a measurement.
{"formula": "KTiS2", "space_group": "R-3m", "property": "altermagnetism and spin splitting", "method": {"name": "r²SCAN", "program": "dft", "known_error": "Its classing of a given order agreed with a second analysis for all 137 antiferromagnets in our tests, so it is as sure as the calculated order and structure."}, "notes": ["The remaining notes are on the crystal's structure and ground state.", "Without a U, r²SCAN can turn an insulating sulfide or selenide with moments into a metal, as r²SCAN did GaV₄S₈ in our tests, though most such metals had no gap in HSE06 either.", "r²SCAN can give a metal moments that are too large, or that the real one lacks, and can choose the wrong order."], "caution": "The crystal's structure or ground state is in some doubt; see the notes after the results.", "structure": {"cell": {"a": 3.655, "c": 21.752}, "sites": [["K", "3a", 0, 0, 0], ["Ti", "3b", 0, 0, 0.5], ["S", "6c", 0, 0, 0.2296]], "relaxed_in": "r²SCAN", "starting_structure": "a calculated one from the Materials Project"}, "values": {"is_altermagnet": false, "largest_spin_moment_within_a_sphere_μB": 0.78}, "ground_state": {"method": "r²SCAN", "program": "dft", "energy_above_hull_meV_per_atom": 34, "magnetic_order": "antiferromagnetic", "kind_of_order_is_decided_in_this_method": false}, "notes_on_the_results": {"notes": ["In the calculated order, spins are parallel out to 7.31 Å, and opposed in all of the Ti–Ti pairs at 7.55 Å and in all at 8.39 Å. The real crystal's pattern can be another.", "It isn't an altermagnet, since a translation takes one spin's atoms to the other's, which makes the two spins' bands the same at every k-point. None of the orders that were searched is one.", "The remaining notes are on the crystal's structure and ground state.", "The magnetic order is undecided, since the lowest states are too close to rank with confidence.", "The Ti ions lie on a symmetry axis and, by a rough count from the net moment, may have their d level partly filled, and no run started from a Jahn–Teller distortion that alternates from ion to ion. So r²SCAN could have missed a gap that needs such a distortion, or an order of the orbitals or charges."]}}